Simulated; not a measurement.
{"formula": "Sc6PdTe2", "space_group": "P-62m", "property": "optical response and colour of a metal", "method": {"name": "r²SCAN", "program": "dft", "known_error": "In our tests on 21 metals, its reflectance near 633 nm missed the measured one by 4 percentage points in the median, but by 19 to 28 in copper, TiN and AuAl₂, and in an earlier test by 38 in VN."}, "notes": ["The spectrum is that of independent particles, without local fields or spin–orbit coupling. The free electrons' damping isn't calculated, but taken as 0.1 eV. The transitions between bands are smeared by 0.1 eV, and their lifetimes, which would smooth peaks and dips, are left out.", "A reflectance is a flat surface's at normal incidence, and the colour is that of its mirror reflection in daylight. They and ε are means over polarisations. The film is free-standing and has that mean ε, and the sunlight is AM1.5G. The sphere is far smaller than the wavelength, and a value for a range is a mean over photon energy. The dip is the lowest clear local minimum from 390 to 750 nm, and its place is only rough.", "These are the figures of the magnetic order that is given, and can change much with that order. The plasma energy and colour can be far off if the moments are false.", "The lowest plasmon is taken as the first energy at which ε₁ rises through zero with an ε₂ under 2, or under 5 if that zero is sharp. The strongest peak of energy loss can lie far higher. Over 8 eV ε₁ often grazes zero, so the plasmon can be many eV wide, and another zero could have counted. Its energy hasn't been tested against measurement."], "caution": "The crystal's structure or ground state is in some doubt; see the notes after the results.", "structure": {"cell": {"a": 7.817, "c": 3.781}, "sites": [["Sc", "3f", 0.3949, 0, 0], ["Sc", "3g", 0.7531, 0, 0.5], ["Pd", "1a", 0, 0, 0], ["Te", "2d", "1/3", "2/3", 0.5]], "relaxed_in": "r²SCAN", "starting_structure": "a calculated one from the Alexandria database"}, "values": {"unscreened_plasma_energy_of_free_electrons_eV": 2.1, "least_unscreened_plasma_energy_over_polarisations_eV": 1.22, "polarisation_of_plasmon_and_onset": "along c", "lowest_plasmon_eV": 15.07, "interband_onset_eV": null, "reflectance_percent": {"450 nm": 41, "550 nm": 44, "633 nm": 53, "650 nm": 53}, "permittivity_at_633_nm": {"ε1": -2.3, "ε2": 15}, "dip_in_reflectance": {"wavelength_nm": 500, "reflectance_percent": 37}, "interband_ε2": {"0.5 eV": 55, "0.75 eV": 31, "1 eV": 28, "1.25 eV": 33, "1.5 eV": 21, "2 eV": 14, "3 eV": 10, "5 eV": 8.2}, "plasmonic_quality_−ε1/ε2_at_633_nm": 0.16, "colour_CIELAB": {"L*": 73, "a*": 8, "b*": 6, "C*": 10}, "sunlight_absorbed_by_an_opaque_piece_percent": 48, "daylight_through_a_10_nm_film_percent": 38, "width_of_hyperbolic_range_eV": 0.0, "absorption_of_a_small_sphere_in_water_um2_per_um3": {"400 to 700 nm": 20, "700 to 1350 nm": 5.9}, "mean_interband_ε2_from_800_to_2500_nm": 31}, "ground_state": {"method": "r²SCAN", "program": "dft", "energy_above_hull_meV_per_atom": 7, "magnetic_order": "ferromagnetic", "kind_of_order_is_decided_in_this_method": false}, "notes_on_the_results": {"notes": ["The free electrons' plasma energy is 2.10 eV (1.2 across c and 3.2 along c). The plasmon is given for light polarised along c, where the crystal conducts best. That polarisation's ε₁ first rises through zero at 0.87 eV, but with an ε₂ of 20 that is too damped to count as a plasmon. The lowest zero that is sharp, or has little loss, is the plasmon at 15.07 eV.", "Up to 8 eV, the mean ε₂ of the transitions between bands has a local peak of 9.7 at 5.2 eV. For light polarised along c, the ε₂ of the transitions between bands is already over 1 at 0.3 eV, the lowest energy that is looked at, so no onset is given. A clear window, in which it stays under 1 just above the plasmon, is looked for only where the plasmon lies under 5 eV.", "At 633 nm, depending on the polarisation, it reflects 50% across c and 58% along c, a contrast of 8 points.", "Between 0.5 and 5 eV, a small sphere of it in water absorbs with its most prominent peak at 2.25 eV, where its cross-section for each volume is 25 μm² per μm³ and ε is −2.2 + 6.4i for the polarisation that absorbs most. By 5 eV that cross-section has risen further, to 49. The sphere's plasmon needs ε₁ near −3.5 and a small ε₂.", "From 4.37 eV to 5.25 eV, ε₁ is negative for one polarisation and positive for another, and that is the widest of several such stretches. But to count as hyperbolic it has to be larger in size than ε₂ in both, and no such range is 0.05 eV wide. Within that stretch it comes nearest at 4.64 eV, where ε is 2.0 + 7.2i across c and −0.85 + 8.1i along c.", "The remaining notes are on the crystal's structure and ground state.", "DFT often gives a metal weak moments that the real one lacks, so this one's may not be real."]}, "run_times": {"this_property": ["r²SCAN single point with independent-particle optics (9 atoms, 637 k-points, 152 bands, k·p interpolation between the k-points, spin-polarised): 4.5 min on 4 vCPUs (AMD EPYC)."]}}